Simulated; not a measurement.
{"formula": "MgPd2Ag", "space_group": "P4/mmm", "property": "Bader charges", "method": {"name": "r²SCAN, with Bader's analysis of the density", "program": "our DFT code", "known_error": "In our tests on over 100 crystals, our DFT code's and VASP's mean charges of an element differed by 0.01 e in the median, and by about 0.3 e at most, in perchlorates, where our DFT code's match a calculation with all the electrons."}, "notes": ["A Bader charge is not an oxidation state: in a salt it's usually smaller, and in an alloy it also counts how the atoms share the space.", "Our own script averages the atoms' charges, and gives any maximum of the density on a bond between two like atoms of a non-metal or metalloid to those atoms.", "Electrons between the atoms, as in an electride, count as an atom's unless the density has a maximum there."], "structure": {"cell": {"a": 4.154, "c": 3.666}, "sites": [["Mg", "1a", 0, 0, 0], ["Pd", "2e", 0, 0.5, 0.5], ["Ag", "1c", 0.5, 0.5, 0]], "relaxed_in": "r²SCAN", "starting_structure": "a calculated one from the Alexandria database"}, "values": {"mean_charges_e": {"Mg": 1.6, "Pd": -0.7, "Ag": -0.21}, "mean_basin_volumes_Å3": {"Mg": 5.6, "Pd": 20.1, "Ag": 17.5}}, "ground_state": {"method": "r²SCAN", "program": "our DFT code", "energy_above_hull_meV_per_atom": 4, "magnetic_order": "none"}, "run_times": {"this_property": ["Our DFT code, r²SCAN single point with Bader charges (4 atoms, 3,380 k-points): 18 s on 4 vCPUs (AMD EPYC)."]}}